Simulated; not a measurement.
{"material": "amorphous SiO₂/largely crystalline HfO₂ with an oxide layer of 50% Al and 50% Tm", "family": "dipole layers between amorphous silica and largely crystalline hafnia", "design": {"dopant": "Tm", "codopant": "Al", "share": 50}, "added_cations_1e14_per_cm2": {"Al": 3.63, "Tm": 3.63}, "method": "Learned potentials made this structure. NEP89 quenched the two films, and PET-MAD relaxed them, and then, with every mass set to 25 u, melted the middle of the stack at 5000 K, held it at 3200 K for 4.5 ps, cooled it to 1400 K in 9 ps and then to 100 K, and relaxed it. r²SCAN in our DFT code at 500 eV (PAW, Γ point, dipole correction) then relaxed it for up to 12 steps, towards 0.12 eV/Å. Atoms tagged 0 stayed where the potentials put them, and those tagged 2 moved as one body. The undoped stacks' and crystalline oxides' values were calculated beforehand in our DFT code, with the same PAW files. A threshold shift is the vacuum step of a blank, which is the same stack with a layer of HfO₂, less this stack's. The learned potential is poor for open 4f shells, so it melted Lu in place of Tm, and only the DFT relaxation tells the two apart. There Tm is trivalent, with its 4f electrons held in the core, so their levels are left out of the gap.", "check_against_measurements": "This method missed its check: for six elements, differences between mean shifts were 0.32 V off, where 0.25 was allowed and predicting no change gives 0.44. That supports a large change's direction, and not its size. The other quantities are unchecked. Measured with Al alone, in other stacks: +40 mV for each 10¹⁴/cm² (Suarez-Segovia et al., IEEE Electron Device Letters), and +0.12 V for 0.56 nm of its oxide (Zheng et al., IEEE Transactions on Electron Devices, 2022). No measured shift was compared for Tm.", "limits": "There is no silicon channel, gate metal or fixed charge, and the layer was put at the interface by hand. The potentials have no explicit long-range electrostatics. PET-MAD's energies favour large dipoles more than r²SCAN's do, so it probably exaggerates differences between layers. The slab's free faces can set its gap. The melt's height is fixed by an assumed volume for each oxide, which the added thickness mostly repeats.", "note": "This is one small glass. Its step scatters from glass to glass by 0.6 to 1.2 V, depending on the layer, so only the mean of many is a prediction. A state's shares are as our DFT code divides it among the atoms, and another division would give other shares.", "caution": "Some of these results are doubtful; see the notes after them.", "zero_of_the_shifts": "The blank only adds HfO₂ to HfO₂, which should shift nothing, yet its vacuum step lies 0.26 ± 0.05 V from that of the stack with no layer, for an unknown cause. So the zero of these shifts is unsure by about that much, and those from the blank were mostly more negative than the measured ones. This layer's mean shift is negative from the blank and positive from the stack with no layer, so the calculation doesn't show which way it moves a threshold.", "threshold_shift_of_all_cells_V": {"mean": -0.088, "standard_error": 0.086, "cells": 127, "mean_from_the_stack_with_no_layer": 0.173}, "r2SCAN": {"vacuum_step_hafnia_less_silica_eV": -1.881, "slab_gap_eV": 3.672, "highest_filled_state_shares": {"Si": 0.0, "O": 0.94, "Hf": 0.01, "Tm": 0.02, "Al": 0.02}, "lowest_empty_state_shares": {"Si": 0.0, "O": 0.4, "Hf": 0.6, "Tm": 0.0, "Al": 0.0}, "threshold_shift_V": 0.407, "largest_force_left_eV_per_angstrom": 0.657, "dopants": {"Al": {"effective_coordination_number": 4.04, "oxygen_bond_angstrom": 1.783, "share_of_its_oxygens_on_Si": 0.41, "share_of_its_oxygens_on_Hf": 0.53}, "Tm": {"effective_coordination_number": 4.78, "oxygen_bond_angstrom": 2.199, "share_of_its_oxygens_on_Si": 0.47, "share_of_its_oxygens_on_Hf": 0.42}}, "Si_O_Si_bridges": 43, "oxygens_on_one_Si": 11, "O_O_bonds": 0}, "structure_from_the_learned_potentials": {"cell_angstrom": [10.5, 10.5, 28.0], "elements": "Si Si O O O O O Si O O Si O O O Si O O O Si O O Si Si O O O O Si O O O O Si O Si O Si O Si O O O O O Si O Si Si Si O O Si Si O O O O O O Si O O O O O Si O Si Si O Si O O O O Hf O Hf Hf Hf O O O O O O Hf Hf Hf O O O Hf Hf Hf O O O O O Hf O O O O Hf Hf O O Hf O Hf O O O Hf Hf O O O Hf Hf O O Hf O Hf Hf O Hf O Hf O O O O O O O O O O O O O Tm O Al O O Al O O O O O Tm O O O Tm Tm Al Al", "tags": "00011101010000001100100100011011000111101101111110000000010110110001011022212212211211211212211211212222111122221212121212111122212211111111222211111111111111111111", "positions_angstrom": [[7.484, 8.54, 5.998], [7.099, 0.85, 5.987], [1.597, 6.34, 5.656], [5.181, 9.937, 11.478], [6.472, 1.515, 11.791], [8.378, 9.544, 11.466], [4.735, 9.194, 8.665], [1.509, 7.727, 10.824], [6.748, 2.186, 5.12], [0.23, 0.218, 11.373], [2.865, 2.581, 6.123], [6.34, 3.605, 7.231], [8.898, 7.745, 6.045], [1.711, 3.65, 5.686], [1.023, 4.974, 6.297], [5.766, 0.5, 6.886], [6.309, 6.77, 11.633], [8.444, 1.484, 13.282], [5.43, 6.338, 5.762], [4.28, 2.982, 5.483], [8.53, 2.49, 10.644], [6.027, 9.98, 8.137], [9.657, 0.68, 7.817], [0.54, 2.766, 11.13], [5.428, 6.012, 7.377], [2.886, 7.628, 7.613], [1.308, 4.886, 7.899], [5.715, 5.48, 10.94], [1.377, 6.256, 10.154], [9.919, 5.189, 6.106], [6.646, 0.226, 9.42], [7.547, 6.306, 15.262], [6.574, 5.019, 8.014], [10.076, 2.051, 8.611], [5.82, 3.424, 5.69], [10.378, 5.9, 13.443], [5.651, 0.745, 10.598], [2.997, 3.728, 10.116], [3.498, 4.642, 11.353], [6.456, 7.503, 5.332], [4.658, 1.72, 9.796], [9.899, 4.574, 9.571], [7.07, 8.876, 7.546], [0.035, 8.308, 10.68], [7.82, 2.461, 12.105], [6.426, 4.912, 9.6], [5.925, 0.762, 15.591], [1.366, 1.363, 11.382], [9.706, 9.709, 10.614], [3.097, 2.569, 7.722], [2.08, 8.963, 5.526], [1.762, 10.338, 6.357], [2.645, 7.499, 6.008], [8.332, 1.097, 7.006], [2.472, 10.2, 7.801], [7.482, 9.965, 5.186], [10.321, 6.966, 8.056], [2.654, 8.634, 10.057], [4.007, 6.961, 5.319], [0.436, 5.694, 8.981], [2.197, 1.246, 9.97], [2.395, 1.121, 5.602], [9.513, 10.087, 9.02], [5.051, 4.198, 11.74], [0.201, 0.15, 6.686], [9.241, 6.435, 6.935], [7.943, 5.784, 7.626], [9.916, 2.978, 9.961], [3.154, 8.936, 8.534], [1.888, 6.832, 14.956], [3.22, 2.323, 9.335], [5.884, 4.93, 5.034], [5.489, 4.427, 20.95], [5.491, 7.928, 20.943], [8.017, 0.934, 21.144], [5.228, 8.016, 18.702], [8.014, 7.932, 21.141], [4.233, 0.927, 22.527], [8.154, 9.529, 17.041], [9.482, 4.43, 22.539], [2.763, 7.924, 21.134], [4.103, 6.09, 10.696], [3.835, 8.286, 17.192], [0.242, 0.94, 20.946], [1.012, 6.244, 19.264], [9.132, 4.863, 17.686], [4.234, 4.425, 22.532], [5.426, 0.733, 18.88], [0.87, 8.542, 15.268], [5.522, 2.679, 22.907], [4.71, 6.174, 15.599], [0.238, 4.428, 20.956], [9.483, 7.93, 22.528], [7.687, 6.226, 17.307], [2.728, 9.869, 17.715], [3.083, 2.673, 22.962], [1.415, 9.703, 19.324], [8.737, 1.06, 16.858], [0.274, 9.682, 22.89], [2.314, 1.21, 12.666], [1.651, 9.678, 21.423], [0.24, 7.926, 20.945], [2.767, 0.93, 21.136], [3.084, 9.675, 22.948], [4.174, 6.272, 18.792], [10.462, 1.019, 18.81], [5.314, 4.585, 18.822], [6.443, 2.585, 19.111], [8.333, 6.185, 22.96], [9.486, 0.931, 22.53], [5.493, 0.938, 20.948], [1.647, 2.678, 21.436], [9.379, 2.705, 18.877], [5.522, 9.678, 22.894], [4.104, 9.664, 19.256], [6.899, 6.18, 21.432], [2.458, 2.661, 17.129], [8.014, 4.431, 21.153], [7.282, 10.457, 14.981], [3.084, 6.18, 22.958], [0.285, 4.387, 18.772], [6.901, 9.682, 21.431], [1.442, 2.696, 19.271], [9.488, 9.076, 15.614], [0.125, 8.079, 18.867], [8.931, 3.258, 15.5], [4.231, 7.925, 22.522], [1.646, 6.175, 21.435], [8.335, 9.681, 22.959], [8.037, 3.045, 17.364], [0.273, 6.182, 22.906], [6.898, 2.681, 21.438], [6.546, 7.987, 16.915], [2.142, 7.57, 12.323], [2.131, 10.004, 15.086], [5.751, 8.305, 13.789], [3.935, 3.909, 17.665], [6.694, 9.629, 19.277], [9.018, 7.61, 17.825], [6.637, 2.218, 15.737], [8.335, 2.68, 22.966], [5.522, 6.179, 22.899], [0.274, 2.677, 22.909], [2.763, 4.426, 21.15], [1.412, 4.431, 17.158], [8.735, 4.938, 14.122], [9.399, 9.828, 18.708], [8.302, 1.62, 15.054], [6.703, 6.294, 19.198], [3.795, 1.154, 17.74], [1.573, 6.099, 13.356], [1.23, 0.9, 17.322], [1.251, 8.294, 17.187], [7.675, 3.935, 12.66], [4.665, 0.614, 14.637], [2.596, 2.372, 15.262], [6.993, 9.947, 12.892], [6.616, 4.488, 17.309], [2.551, 4.869, 12.597], [6.068, 0.069, 17.062], [4.553, 7.952, 12.026], [3.083, 6.165, 16.773], [5.972, 7.239, 15.178], [2.903, 0.96, 14.314]]}, "structure_after_r2SCAN": {"cell_angstrom": [10.5, 10.5, 28.0], "elements": "Si Si O O O O O Si O O Si O O O Si O O O Si O O Si Si O O O O Si O O O O Si O Si O Si O Si O O O O O Si O Si Si Si O O Si Si O O O O O O Si O O O O O Si O Si Si O Si O O O O Hf O Hf Hf Hf O O O O O O Hf Hf Hf O O O Hf Hf Hf O O O O O Hf O O O O Hf Hf O O Hf O Hf O O O Hf Hf O O O Hf Hf O O Hf O Hf Hf O Hf O Hf O O O O O O O O O O O O O Tm O Al O O Al O O O O O Tm O O O Tm Tm Al Al", "tags": "00011101010000001100100100011011000111101101111110000000010110110001011022212212211211211212211211212222111122221212121212111122212211111111222211111111111111111111", "positions_angstrom": [[7.484, 8.54, 5.998], [7.099, 0.85, 5.987], [1.597, 6.34, 5.656], [5.109, 10.026, 11.341], [6.39, 1.638, 11.659], [8.338, 9.541, 11.455], [4.735, 9.194, 8.665], [1.475, 7.789, 10.758], [6.748, 2.186, 5.12], [0.143, 0.262, 11.34], [2.865, 2.581, 6.123], [6.34, 3.605, 7.231], [8.898, 7.745, 6.045], [1.711, 3.65, 5.686], [1.023, 4.974, 6.297], [5.766, 0.5, 6.886], [6.327, 6.561, 11.958], [8.456, 2.081, 13.013], [5.43, 6.338, 5.762], [4.28, 2.982, 5.483], [8.342, 2.663, 10.361], [6.027, 9.98, 8.137], [9.657, 0.68, 7.817], [0.339, 2.836, 11.075], [5.428, 6.012, 7.377], [2.886, 7.628, 7.613], [1.308, 4.886, 7.899], [5.855, 5.206, 11.174], [1.408, 6.31, 10.109], [9.919, 5.189, 6.106], [6.61, 0.31, 9.377], [7.282, 6.92, 15.002], [6.574, 5.019, 8.014], [10.076, 2.051, 8.611], [5.82, 3.424, 5.69], [10.119, 6.187, 13.11], [5.551, 0.834, 10.492], [2.865, 3.823, 10.11], [3.39, 4.741, 11.361], [6.456, 7.503, 5.332], [4.552, 1.811, 9.746], [9.853, 4.66, 9.51], [7.07, 8.876, 7.546], [0.004, 8.348, 10.591], [7.631, 2.729, 11.794], [6.369, 4.896, 9.614], [5.747, 1.396, 15.261], [1.211, 1.472, 11.269], [9.648, 9.725, 10.577], [3.097, 2.569, 7.722], [2.08, 8.963, 5.526], [1.762, 10.338, 6.357], [2.645, 7.499, 6.008], [8.332, 1.097, 7.006], [2.472, 10.2, 7.801], [7.482, 9.965, 5.186], [10.321, 6.966, 8.056], [2.661, 8.674, 10.046], [4.007, 6.961, 5.319], [0.451, 5.726, 8.962], [2.049, 1.344, 9.878], [2.395, 1.121, 5.602], [9.442, 10.097, 9.001], [4.822, 4.076, 11.835], [0.201, 0.15, 6.686], [9.241, 6.435, 6.935], [7.943, 5.784, 7.626], [9.814, 3.067, 9.844], [3.154, 8.936, 8.534], [1.466, 7.3, 14.748], [3.114, 2.425, 9.328], [5.884, 4.93, 5.034], [5.177, 5.128, 20.589], [5.18, 8.628, 20.583], [7.705, 1.635, 20.783], [4.942, 8.69, 18.379], [7.702, 8.633, 20.78], [3.921, 1.628, 22.166], [7.919, 10.209, 16.679], [9.171, 5.131, 22.178], [2.451, 8.625, 20.774], [4.216, 6.073, 10.765], [3.558, 8.907, 16.879], [-0.07, 1.641, 20.585], [0.747, 6.93, 18.893], [8.892, 5.551, 17.328], [3.922, 5.126, 22.172], [5.152, 1.415, 18.521], [0.64, 9.101, 14.957], [5.211, 3.38, 22.546], [4.339, 6.775, 15.261], [-0.074, 5.128, 20.595], [9.171, 8.631, 22.167], [7.461, 6.902, 17.023], [2.463, 10.528, 17.324], [2.771, 3.374, 22.601], [1.127, 10.401, 18.956], [8.573, 1.752, 16.463], [-0.038, 10.383, 22.529], [2.192, 1.415, 12.507], [1.339, 10.379, 21.062], [-0.071, 8.627, 20.585], [2.455, 1.631, 20.776], [2.772, 10.376, 22.587], [3.922, 6.933, 18.49], [10.193, 1.721, 18.434], [5.056, 5.241, 18.469], [6.139, 3.283, 18.782], [8.021, 6.886, 22.6], [9.174, 1.632, 22.17], [5.182, 1.638, 20.587], [1.335, 3.378, 21.075], [9.104, 3.396, 18.482], [5.21, 10.379, 22.534], [3.827, 10.362, 18.881], [6.587, 6.881, 21.072], [2.209, 3.304, 16.744], [7.702, 5.132, 20.792], [7.101, 11.081, 14.685], [2.772, 6.881, 22.598], [0.024, 5.06, 18.411], [6.59, 10.383, 21.07], [1.163, 3.374, 18.923], [9.264, 9.667, 15.216], [-0.149, 8.783, 18.524], [8.605, 4.001, 15.08], [3.92, 8.626, 22.162], [1.334, 6.876, 21.074], [8.024, 10.382, 22.598], [7.79, 3.763, 16.932], [-0.039, 6.883, 22.546], [6.587, 3.382, 21.077], [6.249, 8.626, 16.601], [2.095, 7.722, 12.25], [1.972, 10.548, 14.976], [5.574, 8.702, 13.55], [3.634, 4.602, 17.345], [6.404, 10.304, 18.949], [8.756, 8.327, 17.466], [6.417, 2.864, 15.34], [8.023, 3.381, 22.606], [5.21, 6.88, 22.538], [-0.037, 3.378, 22.549], [2.451, 5.127, 20.789], [1.124, 5.054, 16.786], [8.211, 5.622, 13.556], [9.126, 10.534, 18.335], [8.13, 2.3, 14.718], [6.445, 6.966, 18.87], [3.558, 1.815, 17.335], [1.32, 6.332, 13.222], [0.972, 1.596, 16.961], [0.985, 8.919, 16.869], [7.252, 4.257, 12.104], [4.483, 1.106, 14.371], [2.415, 2.949, 14.9], [6.877, 10.17, 12.757], [6.348, 5.175, 16.954], [2.361, 5.087, 12.532], [5.917, 0.767, 16.758], [4.504, 7.964, 11.863], [2.768, 6.764, 16.546], [5.686, 7.77, 14.995], [2.763, 1.445, 14.128]]}, "notes_on_the_results": {"known_limit": "Where our DFT code holds a lanthanide's 4f shell in the core, it uses pslibrary's PAW files with an added f projector. That projector was set by agreement with VASP, so a repeat in VASP isn't wholly independent. "}, "run_times": ["melt and quench of 2 cells with the learned potential PET-MAD, 64 runs (164 atoms): 3,037 to 5,929 s each on 4 vCPUs (AMD EPYC, Intel Xeon).", "r²SCAN relaxation in our DFT code, 127 runs (164 atoms): 94 to 840 s each on 16 vCPUs (AMD EPYC, Intel Xeon).", "HSE06 single point in our DFT code, 4 runs (164 atoms): 530 to 1,198 s each on 16 vCPUs (AMD EPYC, Intel Xeon)."]}